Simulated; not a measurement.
{"formula": "CuH2C10O4F12", "space_group": "P-1", "property": "relaxed structure and formation energy", "method": {"name": "r²SCAN+rVV10", "program": "dft", "known_error": "On molecular and organic crystals with hydrogen in our tests, none with a Hubbard U, it put 14 formation energies 0.1 eV per atom below their measured enthalpies, and made volumes 5% too small, on average. Its competing phases and elements may have used any of our builds. Put on one zero, their energies agreed within 0.13 meV per atom in nine of ten, but about one magnetic run in fifty ended in another state."}, "notes": ["The hull is built from a list of measured and predicted phases of these elements, in the same method. Most of those were relaxed by a learned potential and then loosely by DFT, which in a few left the potential's cell as it was.", "In our tests the cohesive energies of 22 transition metals missed by 0.4 eV per atom on average, and a compound carries its elements' errors in proportion.", "The cohesive energy is relative to free atoms, and not to free molecules.", "An organic compound can lie far above the hull and still keep, since its bonds change only over high barriers.", "A label such as C1 counts that element's sites, in the structure's order.", "The formation energy is relative to fcc Cu, H₂ molecules, graphite, O₂ molecules and F₂ molecules.", "Our list of phases has no other structure of this formula, so none was compared.", "r²SCAN binds monovalent Cu in oxides too weakly against divalent Cu and the metal, by about 0.1 eV for each Cu atom in our test against measurement. So it makes Cu₂O unstable against CuO and Cu, though the real one is stable.", "Without a U, the gap in r²SCAN+rVV10 of a compound with moments on an open d shell can be several times too narrow.", "r²SCAN+rVV10 can choose the wrong magnetic order, or give one to a crystal that really has none."], "caution": "Some of these results are doubtful; see the notes after them.", "values": {"formation_energy_eV_per_atom": -1.203, "energy_above_hull_meV_per_atom": 209, "cohesive_energy_eV_per_atom": 4.92, "band_gap_eV": 1.81, "gap_is_direct": false, "least_direct_gap_eV": 2.13, "density_g_per_cm3": 2.45, "volume_Å3_per_atom": 11.15, "magnetic_order": "ferromagnetic", "kind_of_order_is_decided_in_this_method": false, "net_moment_μB_per_formula_unit": 1.0, "dimensions_of_bonding": 0, "is_polar": false, "nearest_neighbours_Å": {"H–C": 1.08, "C–O": 1.26, "C–F": 1.33, "Cu–O": 1.91}, "neighbours": {"Cu": "4 O (2 at 1.91 and 2 at 1.93 Å) and 2 F at 2.68 Å [CuO₄ square, angles 86 to 94°]", "H": "1 C at 1.08 Å", "C1 and C4": "3 F at 1.33 to 1.34 Å and 1 C at 1.54 Å", "C2 and C5": "1 O at 1.26 Å and 2 C at 1.39 to 1.54 Å", "C3": "1 H at 1.08 Å and 2 C at 1.39 Å (C–C–C 121°)", "O1 and O2": "1 C at 1.26 Å and 1 Cu at 1.91 to 1.93 Å (C–O–Cu 124°)", "F1, F2, F3, F5 and F6": "1 C at 1.33 to 1.34 Å", "F4": "1 C at 1.34 Å and 1 Cu at 2.68 Å (C–F–Cu 131°)"}, "shortest_distances_of_other_pairs_Å": {"Cu–C": 2.82}, "lowest_mixture_of_other_formulas": [{"formula": "CF4", "space_group": "C2/c", "share_of_atoms": 0.345, "formation_energy_eV_per_atom": -2.036, "structure_is_from": "the Materials Project"}, {"formula": "CO2", "space_group": "Pa-3", "share_of_atoms": 0.207, "formation_energy_eV_per_atom": -1.384, "structure_is_from": "the Materials Project"}, {"formula": "C", "share_of_atoms": 0.207}, {"formula": "HF", "space_group": "Cmc2_1", "share_of_atoms": 0.138, "formation_energy_eV_per_atom": -1.678, "structure_is_from": "our own calculations"}, {"formula": "CuF2", "space_group": "P2_1/c", "share_of_atoms": 0.103, "formation_energy_eV_per_atom": -1.855, "structure_is_from": "the Materials Project"}], "energy_above_that_mixture_meV_per_atom": 209}, "measured": ["Measured at 100 K: a = 5.428 Å, b = 5.849 Å, c = 11.350 Å, α = 97.19°, β = 102.02° and γ = 93.04° (Inorganic Chemistry, 2002; COD 4318916). The relaxed volume is 7.2% smaller. In the measured cell, the relaxed fractional coordinates put every atom within 0.20 Å of its measured place.", "Measured: volume 12.02 Å³/atom (100 K, diffraction)."], "structure": {"cell": {"a": 5.173, "b": 5.709, "c": 11.382, "alpha": 98.55, "beta": 101.91, "gamma": 93.95}, "sites": [["Cu", "1a", 0, 0, 0], ["H", "2i", 0.4773, 0.9375, 0.3506], ["C", "2i", 0.1381, 0.2626, 0.377], ["C", "2i", 0.1649, 0.112, 0.2572], ["C", "2i", 0.3611, 0.9572, 0.2633], ["C", "2i", 0.3755, 0.3453, 0.8269], ["C", "2i", 0.4127, 0.8306, 0.158], ["O", "2i", 0.0066, 0.1526, 0.164], ["O", "2i", 0.301, 0.8333, 0.0491], ["F", "2i", 0.1157, 0.7166, 0.6197], ["F", "2i", 0.2031, 0.2903, 0.7193], ["F", "2i", 0.2615, 0.4822, 0.388], ["F", "2i", 0.2362, 0.3508, 0.9144], ["F", "2i", 0.2487, 0.169, 0.4745], ["F", "2i", 0.4933, 0.5649, 0.8346]], "relaxed_in": "r²SCAN+rVV10", "before_relaxation": {"source": "a measured one from the Crystallography Open Database", "space_group": "P-1", "cell": {"a": 5.428, "b": 5.849, "c": 11.35, "alpha": 97.19, "beta": 102.02, "gamma": 93.04}, "sites": [["Cu", "1a", 0, 0, 0], ["H", "2i", 0.461, 0.949, 0.343], ["C", "2i", 0.146, 0.2645, 0.3727], ["C", "2i", 0.1749, 0.1167, 0.2554], ["C", "2i", 0.3663, 0.9678, 0.2628], ["C", "2i", 0.384, 0.3297, 0.8273], ["C", "2i", 0.4068, 0.8388, 0.1583], ["O", "2i", 0.0175, 0.1535, 0.162], ["O", "2i", 0.2889, 0.8331, 0.0498], ["F", "2i", 0.0939, 0.7324, 0.6197], ["F", "2i", 0.215, 0.2746, 0.7225], ["F", "2i", 0.2333, 0.4824, 0.3748], ["F", "2i", 0.2587, 0.3318, 0.9172], ["F", "2i", 0.2726, 0.1889, 0.4714], ["F", "2i", 0.4841, 0.5438, 0.8309]]}}, "notes_on_the_results": {"notes": ["DFT reaches this structure both by itself and after a learned potential has taken the relaxation's first steps. No distortion of lower symmetry was looked for, except any that an order of spins or orbitals brings, so the crystal may be unstable against one.", "The lowest orders that were compared lie within 1 meV per magnetic atom of each other, so in this method the crystal would order only below about 10 K, if at all, unless other pairs of spins couple more strongly.", "Its volume ends 7% smaller than in the measured structure from which it began. The calculation leaves out thermal and zero-point expansion.", "The strongest bonds, judged by their lengths, form separate CuH₂C₁₀O₄F₁₂ groups, and the shortest contact between those is H–F at 2.38 Å. Between atoms other than H it is Cu–F at 2.68 Å.", "The magnetic order is undecided, since the lowest states are too close to rank with confidence.", "The band gap runs from the top of the valence bands at the zone-boundary point k = (0, 0, 0.5) in the majority spin to the bottom of the conduction bands at the zone-boundary point k = (0.5, 0, 0) in the other. The least direct gap within one spin lies at the zone-boundary point k = (0.5, 0, 0). Here k is in the reciprocal axes of the conventional cell."]}, "run_times": {"relaxation_and_ground_state": ["The learned potential PET-MAD, first guess at the structure, which DFT may not use (29 atoms): 18 s on 4 vCPUs (AMD EPYC).", "r²SCAN+rVV10 single point, 17 runs: from 7 s (29 atoms, 24 k-points, spin-polarised, light settings) to 27 s (29 atoms, 32 k-points, spin-polarised) on 16 vCPUs, summing to 3.6 min.", "r²SCAN+rVV10 relaxation, 6 runs (spin-polarised): from 11 s (29 atoms, 24 k-points, 8 steps) to 47 s (29 atoms, 160 k-points, 2 steps) on 16 vCPUs, summing to 2.7 min.", "r²SCAN+rVV10 single point with band energies, 2 runs (29 atoms, 160 k-points, spin-polarised): 58 s (bands at 70 k-points) and 79 s (bands at 136 k-points) on 16 vCPUs (Intel Xeon).", "Together these used 2.3 vCPU-hours."]}}